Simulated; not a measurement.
{"formula": "RbCuC2", "space_group": "P4/mmm", "property": "orbital make-up of the electronic states", "method": {"name": "r²SCAN, with Löwdin's projections of the states", "program": "our DFT code", "known_error": "In our tests on 61 crystals, our DFT code and VASP agreed within 0.05 eV on a centre and 1 point on a share nine times in ten, but another choice of orbitals often changes a share by 10 to 60% of itself, and typically moves a centre by 0.1 eV, or by 0.3 for an early metal's d and 0.7 for a metal's p."}, "notes": ["Our DFT code projects the states on free atoms' orbitals, made orthogonal by Löwdin's method, and our own script averages over energy, so counts and shares are approximate.", "A shell's centre is the mean energy of the middle 80% of its filled states, over all its element's atoms, and its marks are the means around their 10% and 90% points. Its count includes its share of the bonds, so a formally empty shell has one too.", "Energies are from the valence-band top, and states are counted down to −12 eV, or −17 for Rb 4p and C 2p. A shell may have gaps between its marks, so its centre is a mean and needn't be a level. Weight in a distant band can pull a mark far out, and the centre too.", "The shares of the highest filled and the lowest empty state are means over any states that are degenerate with them. Those within 0.3 eV can differ, since a flatter band nearby can outweigh that state.", "These states are calculated without spin–orbit coupling, which would split Rb 4p.", "The remaining notes are on the crystal's structure and ground state.", "A real form can lie above another if it is made at high pressure or temperature. DFT can also misrank two forms, as r²SCAN puts rutile above anatase, and hcp Co above bcc.", "In an intermetallic compound, boride, carbide or silicide of a transition metal, the gap in r²SCAN can be too wide as well as too narrow."], "caution": "Some of these results are doubtful; see the notes after them.", "structure": {"cell": {"a": 4.504, "c": 4.905}, "sites": [["Rb", "1a", 0, 0, 0], ["Cu", "1d", 0.5, 0.5, 0.5], ["C", "2h", 0.5, 0.5, 0.1271]], "relaxed_in": "r²SCAN", "starting_structure": "a measured one from the Crystallography Open Database"}, "values": {"filled_shells": {"Rb 4p": {"electrons_per_atom": 6.0, "centre_eV": -10.35, "lower_mark_eV": -10.5, "upper_mark_eV": -10.2}, "Cu 3d": {"electrons_per_atom": 9.6, "centre_eV": -1.41, "lower_mark_eV": -3.1, "upper_mark_eV": -0.6}, "C 2p": {"electrons_per_atom": 3.3, "centre_eV": -2.82, "lower_mark_eV": -8.4, "upper_mark_eV": -0.6}}, "shares_within_0.3_eV_of_the_valence_band_top_percent": {"Cu 3d": 52, "C 2p": 47, "the rest": 2}, "shares_within_0.3_eV_of_the_conduction_band_bottom_percent": {"C 2p": 53, "Cu 3d": 1, "the rest": 46}, "shares_of_the_highest_filled_state_percent": {"C 2p": 51, "Cu 3d": 48, "the rest": 1}, "shares_of_the_lowest_empty_state_percent": {"C 2p": 55, "the rest": 45}}, "ground_state": {"method": "r²SCAN", "program": "our DFT code", "energy_above_hull_meV_per_atom": 271, "magnetic_order": "none"}, "notes_on_the_results": {"notes": ["The highest energy at which Rb 4p holds most of the states is −10.15 eV, and the next band begins 3.10 eV above that.", "The rest of the states lies in shells that aren't named, such as most elements' outer s, or in no orbital, as between the atoms. At the conduction-band bottom it is so large that the named shells are a poor description. Most metals' empty p shells aren't projected on, so their neighbours' counts and shares take in part of that weight.", "The remaining notes are on the crystal's structure and ground state.", "Another structure of this formula, a measured one (COD 1536170) in space group P4_2/mmc, lies 7 meV per atom below the crystal."]}, "run_times": {"this_property": ["Our DFT code, r²SCAN single point with density of states (4 atoms, 180 k-points, 12×12×12 k-mesh for the density of states): 12 s on 4 vCPUs (AMD EPYC)."]}}